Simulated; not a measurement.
{"formula": "K3Mg2H7", "space_group": "I4/mmm", "property": "band gap", "method": {"name": "HSE06, without phonons or spin–orbit coupling, but for the values that name the coupling", "program": "dft", "known_error": "In our tests on crystals other than halides to which it gave 4 to 6 eV, HSE06 missed 14 measured band gaps by 0.4 eV on average, nearly always too narrow, and 28 edges of absorption by as much, either way."}, "notes": ["HSE06's band edges were sought on its k-mesh, at points where the ground state's bands lie at or near their edges, and where its own levels pointed to a narrower gap. So a place that symmetry doesn't fix is usually taken from those bands, and is only rough.", "Coordinates of k are in the reciprocal axes of the conventional cell."], "structure": {"cell": {"a": 4.003, "c": 21.491}, "sites": [["K", "2a", 0, 0, 0], ["K", "4e", 0, 0, 0.1833], ["Mg", "4e", 0, 0, 0.4068], ["H", "2b", 0, 0, 0.5], ["H", "4e", 0, 0, 0.314], ["H", "8g", 0, 0.5, 0.0927]], "relaxed_in": "r²SCAN", "starting_structure": "a calculated one, made by putting other elements into a structure from the Materials Project or the Crystallography Open Database and relaxing it with the learned potential PET-OMat"}, "values": {"band_gap_eV": 4.52, "gap_type": "indirect", "valence_top_at": "zone-boundary point k = (0, 0, 1)", "conduction_bottom_at": "near k = (0.33, 0.33, 1)", "least_direct_gap_eV": 4.86, "least_direct_gap_at": "zone-boundary point k = (0.5, 0, 0.5)", "band_gap_with_spin_orbit_eV": 4.52}, "ground_state": {"method": "r²SCAN", "program": "dft", "energy_above_hull_meV_per_atom": 0, "band_gap_eV": 4.06, "magnetic_order": "none"}, "notes_on_the_results": {"notes": ["Spin–orbit coupling doesn't change the gap in r²SCAN on this structure, and so is taken not to change HSE06's."]}, "run_times": {"this_property": ["HSE06 single point with band energies (12 atoms, 49 k-points, bands at 7 k-points): 10 s on 16 vCPUs (AMD EPYC).", "r²SCAN+SOC single point with band energies (12 atoms, 64 k-points, with a search for the band edges over many further k-points): 7 s on 16 vCPUs (AMD EPYC).", "Together these used 4.5 vCPU-minutes.", "Of these, the runs added for a study of the band edges with spin–orbit coupling (methods run: r²SCAN+SOC) used 1.9 vCPU-minutes.", "A calculation may also rest on runs that weren't added for it."]}}